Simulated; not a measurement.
{"formula": "Gd2W4O15", "space_group": "P2_1/c", "property": "lattice thermal conductivity", "of": {"temperature_K": 300}, "method": {"name": "the phonons' Boltzmann equation with three-phonon, four-phonon and isotope scattering but none by spins, and wave-like tunnelling between branches, on forces from r²SCAN", "program": "The DFT code, and phono3py 4.13, with our own scripts for the force constants, the four-phonon rates and the isotopes' scattering", "known_error": "In our test of r²SCAN near 300 K on 44 crystals that are bonded in three dimensions, it lay typically 13% above single crystals' measured values and 50% above polycrystals', and one in ten was off by a factor of 2. None of those was a metal or a magnet, or held hydrogen. Our first tests had four-phonon rates from the quartic constants alone. With this record's method, on r²SCAN's or r²SCAN+rVV10's forces from the DFT code, 68 crystals' conductivities near 300 K lay a median of 12% above their measured values, and missed them by a factor of 1.3 on average. Most of those have no molecular ion."}, "notes": ["The crystal is taken as perfectly ordered, and any mixing of its elements on one kind of site, as in a solid solution, would usually lower the conductivity, and greatly if their masses differ widely.", "The conductivity is a mean over directions, for the perfect lattice as it is at 0 K, whether or not that survives to this temperature.", "The force constants were fitted to the forces in 70 randomly displaced supercells, with Born charges found by perturbation theory with PBEsol+U, on the crystal as relaxed in that, with a U of 6.2 eV on W.", "The forces are those of the antiferromagnetic state that was calculated, at 0 K. Heat that the spins carry is left out, and so is their scattering of phonons. That scattering would lower the lattice's part, above all where the spins are disordered. In our test at 300 K, MnF₂, MnO and MnTe, and NiO and Fe₂O₃ with a U, came out at 0.7 to 1.4 times their measured conductivities, but Cr₂O₃ at 3.4 times.", "The strongest bonds set the cubic forces' share, which says little of a loosely held atom.", "The carriers' medians are weighted by the heat that each mode carries, and that of the free path needn't be the product of the other two. These medians follow whichever modes still carry the heat, so more scattering can raise them.", "Branches are counted from the lowest at each wavevector.", "The phonons' mesh has 105 wavevectors, and a listed mode's share of the heat is that of all its equivalent wavevectors together. The modes nearest Γ also stand for the longer waves that the mesh misses, so their shares, and those of the lowest frequencies, depend on the mesh.", "Tunnelling between branches is in the conductivity, and is left out of the shares of the heat and of the medians.", "An element's sites are numbered in the order in which the structure lists them.", "The heat capacity and the diffusivity too are the vibrations' alone.", "Wavevectors q are in the reciprocal axes of the conventional cell.", "The values leave out spin–orbit coupling.", "The remaining notes are on the crystal's structure and ground state.", "In a wide-gap oxide of Ti, V, Nb, Ta, Mo or W, the gap in r²SCAN is typically 0 to 15% below the measured edge of absorption, by our tests.", "r²SCAN can choose the wrong magnetic order, or give one to a crystal that really has none."], "caution": "The crystal's structure or ground state is in some doubt; see the notes after the results.", "values": {"conductivity_W_per_m_K": 1.3, "conductivity_by_axis_W_per_m_K": {"a": 1.4, "b": 1.4, "c": 1.1}, "principal_conductivities_W_per_m_K": [1.1, 1.4, 1.4], "isotopically_pure_conductivity_W_per_m_K": 1.3, "conductivity_in_100_nm_grains_W_per_m_K": 1.1, "conductivity_by_axis_within_one_100_nm_grain_W_per_m_K": {"a": 1.2, "b": 1.1, "c": 0.93}, "frequency_below_which_heat_is_carried_in_100_nm_grains_cm-1": {"50%": 36, "90%": 161}, "percent_of_heat_by_the_lowest_three_branches_in_100_nm_grains": 59, "lattice_thermal_diffusivity_mm2_per_s": 0.7, "isochoric_heat_capacity_MJ_per_m3_K": 1.9, "heat_carriers": {"median_free_path_nm": 26, "median_speed_km_per_s": 1.7, "median_lifetime_ps": 11, "percent_of_heat_capacity_that_carries_half_the_heat": 0.46}, "frequency_below_which_heat_is_carried_cm-1": {"50%": 28, "90%": 122}, "percent_of_heat_by_frequency_cm-1": {"0 to 50": 75, "50 to 100": 12, "100 to 150": 5, "150 to 200": 2, "200 to 250": 1, "250 to 300": 1, "over 300": 4}, "percent_of_heat_by_branch": {"1": 29, "2": 24, "3": 16, "4": 3, "5": 2, "6": 3, "7 to 126": 23}, "modes_that_carry_the_most_heat": [{"branch": 3, "at": "q = (0, 1/5, 0)", "equivalent_wavevectors": 2, "frequency_cm-1": 28, "speed_km_per_s": 3.8, "lifetime_ps": 26, "percent_of_heat": 6.2}, {"branch": 1, "at": "q = (1/7, 0, 0)", "equivalent_wavevectors": 2, "frequency_cm-1": 15, "speed_km_per_s": 2.0, "lifetime_ps": 79, "percent_of_heat": 5.5}, {"branch": 1, "at": "q = (0, 1/5, 0)", "equivalent_wavevectors": 2, "frequency_cm-1": 15, "speed_km_per_s": 2.1, "lifetime_ps": 55, "percent_of_heat": 4.2}, {"branch": 2, "at": "q = (0, 1/5, 0)", "equivalent_wavevectors": 2, "frequency_cm-1": 17, "speed_km_per_s": 2.4, "lifetime_ps": 40, "percent_of_heat": 4.0}, {"branch": 2, "at": "q = (1/7, 0, 0)", "equivalent_wavevectors": 2, "frequency_cm-1": 16, "speed_km_per_s": 2.2, "lifetime_ps": 44, "percent_of_heat": 3.9}, {"branch": 1, "at": "q = (0, 0, 1/3)", "equivalent_wavevectors": 2, "frequency_cm-1": 21, "speed_km_per_s": 1.8, "lifetime_ps": 34, "percent_of_heat": 3.1}, {"branch": 1, "at": "q = (1/7, 1/5, 0)", "equivalent_wavevectors": 4, "frequency_cm-1": 20, "speed_km_per_s": 2.0, "lifetime_ps": 21, "percent_of_heat": 2.8}, {"branch": 3, "at": "q = (1/7, 1/5, 0)", "equivalent_wavevectors": 4, "frequency_cm-1": 37, "speed_km_per_s": 3.2, "lifetime_ps": 8.4, "percent_of_heat": 2.8}], "heat_capacity_weighted_anharmonic_linewidth_percent_of_frequency": 3.1, "cubic_forces_at_classical_thermal_displacements_percent_of_harmonic": 14, "four_phonon_percent_of_heat_carrying_phonons_scattering": 8, "tunnelling_percent_of_conductivity": 25}, "structure": {"cell": {"a": 6.79, "b": 9.753, "c": 10.765, "beta": 105.64}, "sites": [["Gd", "4e", 0.2893, 0.0239, 0.7234], ["W", "4e", 0.1137, 0.0971, 0.1534], ["W", "4e", 0.4172, 0.7456, 0.9887], ["O", "2a", 0, 0, 0], ["O", "4e", 0.0567, 0.03, 0.2919], ["O", "4e", 0.1104, 0.2227, 0.6469], ["O", "4e", 0.2463, 0.6336, 0.3862], ["O", "4e", 0.2833, 0.6546, 0.0824], ["O", "4e", 0.3749, 0.0584, 0.1783], ["O", "4e", 0.3789, 0.1664, 0.9031], ["O", "4e", 0.4837, 0.1296, 0.6049]], "relaxed_in": "r²SCAN", "starting_structure": "a calculated one from the Materials Project"}, "ground_state": {"method": "r²SCAN", "program": "dft", "energy_above_hull_meV_per_atom": 24, "magnetic_order": "antiferromagnetic", "kind_of_order_is_decided_in_this_method": false}, "notes_on_the_results": {"notes": ["The isotopes' scattering is by Tamura's formula, with each atom's density of modes from our own sum over 7,936 wavevectors, in place of phono3py's widths.", "The four-phonon rates are our own sum of the golden rule. Beside the quartic constants, their amplitude has the cubic ones in second order, which cancel much of the quartic term where stiff bonds swing.", "Resonances, which the three-phonon rates already count, are subtracted from the four-phonon ones, and a rate that then falls below zero is set to zero.", "The direction of the lowest principal value lies 4° from the normal to a and b.", "The conductivity along c may not be converged, since the mesh of phonons has no more wavevectors along c than the coarser one that checks it.", "The value along b is rough, since in the relaxation-time approximation it changes by 22% between a coarser mesh of phonons and this one.", "The conductivity would be 7% higher without four-phonon scattering, and unchanged in the relaxation-time approximation.", "Our own correction for the longest sound waves, which phono3py's mesh samples poorly, gives 14% of the conductivity.", "The grains' walls are taken to scatter every phonon. The conductivity in grains includes 0.34 W/(m K) of tunnelling, which was calculated again with the walls' scattering added to the modes' widths. The values by axis within one grain include tunnelling.", "Tunnelling isn't calculated again for the mean values without four-phonon scattering and with one isotope of each element, but is held at 0.34 W/(m K).", "By the fitted force constants, the lowest optical mode at Γ is 40 cm⁻¹, with 56% of its kinetic energy on W (30% on W1 and 26% on W2) and 44% on O (11% on O6); and the lowest mode of the waves that double the cell, at q = (0, 0, 1/2), is 30 cm⁻¹, moving the atoms mostly along a, with 54% of its kinetic energy on W (27% on W2 and 27% on W1), 26% on Gd and 20% on O. Under 40 cm⁻¹ the fit can be off by tens of cm⁻¹, and can hide a weak instability. A mode can be low because its atoms are heavy, so these shares needn't show which atom is held most loosely.", "A separate calculation of its harmonic spectrum, by frozen waves, found no imaginary mode at its own wavevectors.", "The remaining notes are on the crystal's structure and ground state.", "The magnetic order is undecided, since the lowest states are too close to rank with confidence."]}, "run_times": {"this_property": ["Drawing of randomly displaced supercells: 5 s on 4 vCPUs (AMD EPYC).", "r²SCAN single point, 40 runs (spin-polarised): from 29 s (126 atoms, 2 k-points) to 5.5 min (210 atoms, 2 k-points) on 16 vCPUs, summing to 57 min.", "r²SCAN single point, 20 runs (spin-polarised): from 68 s (168 atoms, 1 k-point) to 5.8 min (126 atoms, 4 k-points) on 4 vCPUs, summing to 53 min.", "r²SCAN single point, 14 runs (spin-polarised): from 4 s (126 atoms, 2 k-points) to 7 s (210 atoms, 4 k-points) on one H100 GPU, summing to 63 s.", "PBEsol+U single point (42 atoms, 16 k-points, spin-polarised): 22 s on 16 vCPUs (AMD EPYC).", "PBEsol+U single point (42 atoms, 60 k-points, spin-polarised): 12 min on 4 vCPUs (AMD EPYC 7R43).", "PBEsol+U relaxation (42 atoms, 16 k-points, spin-polarised, 7 steps): 6.7 min on 4 vCPUs (Intel Xeon Platinum 8175M).", "PBEsol+U single point with band energies, 2 runs (42 atoms, 60 k-points, spin-polarised): 2.0 min (bands at 21 k-points) and 2.4 min (bands at 47 k-points) on 16 vCPUs (AMD EPYC).", "PBEsol+U DFPT permittivity and Born charges with their ground state (42 atoms, 16 k-points, spin-polarised): 14 min on 16 vCPUs (AMD EPYC).", "phono3py and our own script, phonon Boltzmann transport with three-phonon scattering and randomly sampled four-phonon processes, after a fit of force constants to given forces (42 atoms, 105 three-phonon q-points): 35 min on 16 vCPUs (AMD EPYC).", "Together these used 34 vCPU-hours and 63 s of an H100."]}}